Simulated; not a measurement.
{"formula": "Cd2GeSiP4", "space_group": "I-4", "property": "band gap under pressure", "method": {"name": "r²SCAN, from cells of slightly less and more volume with the shape and atoms relaxed, at 0 K", "program": "dft", "known_error": "In our tests of r²SCAN on nine mostly stiff crystals without moments, the gap's dE/d ln V was on average 1.0 eV from the measured one and its dE/dP 7 meV per GPa, though a soft crystal's error per GPa can be many times that."}, "notes": ["The remaining notes are on the crystal's structure and ground state.", "The gap in r²SCAN is typically 20 to 30% too narrow, by our tests."], "caution": "Some of these results are doubtful; see the notes after them.", "values": {"gap_slope_with_pressure_meV_per_GPa": null, "gap_slope_with_log_volume_eV": null, "least_direct_gap_slope_with_log_volume_eV": null, "hydrostatic_bulk_modulus_GPa": 78.3}, "structure": {"cell": {"a": 5.73, "c": 10.643}, "sites": [["Cd", "2a", 0, 0, 0], ["Cd", "2c", 0, 0.5, 0.25], ["Ge", "2b", 0, 0, 0.5], ["Si", "2d", 0, 0.5, 0.75], ["P", "8g", 0.2101, 0.256, 0.628]], "relaxed_in": "r²SCAN", "starting_structure": "a calculated one from the Open Quantum Materials Database"}, "ground_state": {"method": "r²SCAN", "program": "dft", "energy_above_hull_meV_per_atom": 0, "band_gap_eV": 1.62, "magnetic_order": "none"}, "notes_on_the_results": {"notes": ["With 2% less and more volume (steps of 0.02 in ln V), and the shape and atoms relaxed, the pressure changes by +1.64 and −1.50 GPa, which is a bulk modulus of 78.3 GPa. Each 1% of volume changes a by 0.32% and c by 0.37%.", "The r²SCAN gap changes by +27 meV when squeezed and by −55 meV when stretched. Those make no single slope. The squeezed side alone gives a dE/d ln V of −1.35 eV and the stretched side −2.77, and neither counts as a result.", "The least direct gap changes by −44 meV when squeezed and by −34 meV when stretched. Those make no single slope. The squeezed side alone gives a dE/d ln V of 2.19 eV and the stretched side −1.68, and neither counts as a result."]}, "run_times": {"this_property": ["r²SCAN relaxation in a fixed cell, 5 runs (8 atoms, 245 k-points): from 6 s to 13 s (both of those: 2 steps) on 16 vCPUs, summing to 51 s.", "r²SCAN single point with band energies, 3 runs (8 atoms, 4×4×4 k-mesh, bands at 44 k-points): 11 to 15 s each on 4 vCPUs, summing to 39 s.", "Together these used 16 vCPU-minutes."]}}